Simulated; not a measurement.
{"formula": "Cu8SiS6", "space_group": "Pmn2_1", "property": "elastic stiffness", "method": {"name": "r²SCAN, from the stresses under strains of about 1% with the atoms relaxed, at 0 K", "program": "dft", "known_error": "In our tests of r²SCAN on semiconductors and insulators without moments, the bulk modulus was typically 6% from the measured one (167 crystals), and the shear modulus 4%, mostly too high (57)."}, "notes": ["The constants are the independent ones, in Voigt's notation, with x along a and y in the plane of a and b.", "The first three moduli are a polycrystal's, as Hill's means of Reuss's and Voigt's bounds, and they give the sound speeds and the Debye temperature. The hydrostatic bulk modulus is a single crystal's, in the limit of zero pressure. The minimum conductivity is Cahill's estimate of what vibrations alone would carry in the same solid fully disordered, at high temperature, and isn't the crystal's.", "An elastically stable crystal can still have unstable vibrations.", "The remaining notes are on the crystal's structure and ground state.", "r²SCAN puts Cu's and Ag's filled d levels too high, so such a compound's gap is typically 0.6 to 1.1 eV too narrow, and can close."], "structure": {"cell": {"a": 6.986, "b": 6.867, "c": 9.635}, "sites": [["Cu", "2a", 0, 0.1024, 0], ["Cu", "2a", 0, 0.2361, 0.4496], ["Cu", "4b", 0.2069, 0.0246, 0.2261], ["Cu", "4b", 0.2084, 0.614, 0.8234], ["Cu", "4b", 0.2099, 0.6523, 0.1215], ["Si", "2a", 0, 0.7513, 0.4783], ["S", "2a", 0, 0.2813, 0.2159], ["S", "2a", 0, 0.5067, 0.6147], ["S", "2a", 0, 0.7691, 0.9703], ["S", "2a", 0, 0.9954, 0.6099], ["S", "4b", 0.2463, 0.2541, 0.8596]], "relaxed_in": "r²SCAN", "starting_structure": "a calculated one from the Materials Project"}, "values": {"bulk_modulus_GPa": 79.8, "shear_modulus_GPa": 28.7, "young_modulus_GPa": 76.8, "poisson_ratio": 0.34, "elastically_stable": true, "elastic_constants_GPa": {"C11": 115, "C12": 52.9, "C13": 72.6, "C22": 116, "C23": 60.8, "C33": 117, "C44": 37.8, "C55": 28.8, "C66": 25.8}, "density_g_per_cm3": 5.24, "hydrostatic_bulk_modulus_GPa": 79.6, "bulk_modulus_bounds_GPa": [79.6, 80.0], "shear_modulus_bounds_GPa": [28.1, 29.2], "universal_anisotropy_index": 0.22, "bulk_over_shear_modulus": 2.79, "young_moduli_along_x_y_z_GPa": [67.2, 81.0, 62.8], "linear_compressibilities_along_x_y_z_per_TPa": [4.35, 4.91, 3.3], "longitudinal_sound_speed_km_per_s": 4.75, "transverse_sound_speed_km_per_s": 2.34, "mean_sound_speed_km_per_s": 2.63, "debye_temperature_K": 314, "minimum_lattice_thermal_conductivity_W_per_m_K": 0.85}, "measured": ["Measured: density 5.05 g/cm³ (orthorhombic, directly measured density).", "Measured: density 5.2 g/cm³ (theoretical density from X-ray cell)."], "ground_state": {"method": "r²SCAN", "program": "dft", "energy_above_hull_meV_per_atom": 48, "magnetic_order": "none"}, "run_times": {"this_property": ["r²SCAN relaxation in a fixed cell for the elastic constants, 3 runs (30 atoms, 36 k-points): from 2.8 min (7 steps) to 3.9 min (6 steps) on 4 vCPUs, summing to 10 min.", "r²SCAN relaxation in a fixed cell for the elastic constants, 3 runs (30 atoms, 36 k-points): from 32 s (2 steps) to 57 s (6 steps) on 16 vCPUs (AMD EPYC), summing to 2.2 min.", "r²SCAN relaxation in a fixed cell for the elastic constants (30 atoms, 36 k-points, 5 steps): 5 s on one H100 GPU.", "Together these used 75 vCPU-minutes and 5 s of an H100."]}}